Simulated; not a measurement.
{"material": "amorphous SiO₂/largely crystalline HfO₂ with an oxide layer of 50% Ga and 50% Sr", "family": "dipole layers between amorphous silica and largely crystalline hafnia", "design": {"dopant": "Sr", "codopant": "Ga", "share": 50}, "added_cations_1e14_per_cm2": {"Ga": 3.63, "Sr": 3.63}, "method": "Learned potentials made this structure. NEP89 quenched the two films, and PET-MAD relaxed them, and then, with every mass set to 25 u, melted the middle of the stack at 5000 K, held it at 3200 K for 4.5 ps, cooled it to 1400 K in 9 ps and then to 100 K, and relaxed it. r²SCAN at 500 eV (PAW, Γ point, dipole correction) then relaxed it for up to 12 steps, towards 0.12 eV/Å. Atoms tagged 0 stayed where the potentials put them, and those tagged 2 moved as one body. The undoped stacks' and crystalline oxides' values were calculated beforehand in the DFT code, with the same PAW files. A threshold shift is the vacuum step of a blank, which is the same stack with a layer of HfO₂, less this stack's.", "check_against_measurements": "This method missed its check: for six elements, differences between mean shifts were 0.32 V off, where 0.25 was allowed and predicting no change gives 0.44. That supports a large change's direction, and not its size. The other quantities are unchecked. No measured shift was compared for Ga. Measured with Sr alone, in other stacks: the most negative of five caps of unknown dose (Kirsch et al., Applied Physics Letters, 2008), whose shifts were 0.25 to 0.6 V in size (Sivasubramani et al., VLSI Symposium 2007).", "limits": "There is no silicon channel, gate metal or fixed charge, and the layer was put at the interface by hand. The potentials have no explicit long-range electrostatics. PET-MAD's energies favour large dipoles more than r²SCAN's do, so it probably exaggerates differences between layers. The slab's free faces can set its gap. The melt's height is fixed by an assumed volume for each oxide, which the added thickness mostly repeats.", "note": "This is one small glass. Its step scatters from glass to glass by 0.6 to 1.2 V, depending on the layer, so only the mean of many is a prediction. A state's shares are as the DFT code divides it among the atoms, and another division would give other shares.", "zero_of_the_shifts": "The blank only adds HfO₂ to HfO₂, which should shift nothing, yet its vacuum step lies 0.26 ± 0.05 V from that of the stack with no layer, for an unknown cause. So the zero of these shifts is unsure by about that much, and those from the blank were mostly more negative than the measured ones.", "threshold_shift_of_all_cells_V": {"mean": -0.615, "standard_error": 0.08, "cells": 128, "mean_from_the_stack_with_no_layer": -0.35}, "r2SCAN": {"vacuum_step_hafnia_less_silica_eV": -0.84, "slab_gap_eV": 4.075, "highest_filled_state_shares": {"O": 0.94, "Si": 0.02, "Hf": 0.03, "Sr": 0.0, "Ga": 0.01}, "lowest_empty_state_shares": {"O": 0.54, "Si": 0.05, "Hf": 0.26, "Sr": 0.05, "Ga": 0.11}, "threshold_shift_V": -0.331, "largest_force_left_eV_per_angstrom": 0.11, "dopants": {"Ga": {"effective_coordination_number": 4.31, "oxygen_bond_angstrom": 1.887, "share_of_its_oxygens_on_Si": 0.35, "share_of_its_oxygens_on_Hf": 0.71}, "Sr": {"effective_coordination_number": 5.43, "oxygen_bond_angstrom": 2.529, "share_of_its_oxygens_on_Si": 0.25, "share_of_its_oxygens_on_Hf": 0.85}}, "Si_O_Si_bridges": 43, "oxygens_on_one_Si": 10, "O_O_bonds": 0}, "structure_from_the_learned_potentials": {"cell_angstrom": [10.5, 10.5, 29.0], "elements": "O O O O O Si Si O O O O O O O Si O O Si O O O Si Si Si Si O O Si O O O Si O Si O O O O O O O Si O O O Si O Si O O Si Si O O Si O Si O O Si Si O O O Si O Si O O Si O Si Hf Hf Hf Hf Hf O O O O Hf O O Hf O Hf Hf Hf O O O O Hf O Hf O O O O O O O O O O O O O O O Hf Hf O Hf O Hf O O O Hf O Hf O O O O Hf O Hf O Hf Hf Hf O O O O O O O O O Hf O O Sr O O O Ga Ga Sr O Sr O Ga O Ga O Sr O", "tags": "111011110011111000011110100010110000011011011000010000010010110001100001212121212122212122111222111222212211211212212212111122111111212212212211111111111111111111", "positions_angstrom": [[3.158, 8.398, 12.76], [2.461, 7.418, 10.365], [2.216, 4.564, 10.137], [6.349, 4.383, 5.854], [7.122, 9.002, 9.312], [2.037, 7.353, 11.929], [2.058, 4.399, 11.78], [5.364, 6.332, 12.32], [3.03, 7.819, 6.206], [0.044, 4.913, 8.585], [10.166, 0.326, 10.125], [0.103, 8.144, 14.798], [8.157, 10.019, 11.556], [7.656, 4.482, 11.888], [3.867, 9.602, 11.786], [4.617, 9.996, 6.375], [5.6, 1.878, 5.86], [1.66, 4.864, 8.641], [2.139, 3.711, 7.609], [2.642, 5.901, 12.47], [6.059, 6.746, 9.586], [7.956, 3.255, 10.916], [2.472, 8.771, 9.489], [7.954, 4.515, 6.118], [5.935, 7.292, 11.147], [3.749, 8.804, 8.555], [10.024, 2.492, 7.54], [2.183, 3.877, 5.988], [6.756, 2.882, 9.907], [4.959, 3.397, 7.934], [2.763, 9.912, 10.63], [0.39, 3.926, 16.334], [3.728, 3.622, 5.558], [8.817, 10.15, 6.254], [9.662, 0.844, 5.523], [1.021, 2.878, 5.392], [1.15, 9.013, 8.553], [5.617, 2.72, 12.702], [5.16, 8.756, 11.27], [2.187, 6.271, 8.046], [0.591, 4.271, 12.285], [4.276, 2.156, 11.924], [5.723, 0.973, 8.333], [9.518, 8.358, 9.919], [7.404, 0.811, 14.683], [6.803, 7.678, 8.405], [1.872, 5.429, 5.579], [10.202, 9.527, 9.037], [5.679, 7.827, 7.236], [4.18, 0.563, 12.438], [5.149, 3.364, 6.306], [10.038, 2.383, 5.912], [9.385, 9.998, 7.756], [8.171, 4.303, 7.734], [5.798, 0.552, 6.751], [4.381, 2.115, 10.301], [9.48, 3.697, 8.482], [8.848, 3.365, 5.372], [8.411, 1.934, 11.879], [4.233, 8.568, 7.041], [8.101, 8.74, 10.598], [9.259, 3.277, 9.992], [7.244, 10.468, 6.371], [8.555, 5.945, 5.602], [9.135, 7.288, 6.321], [3.097, 3.206, 12.262], [5.444, 2.37, 9.111], [8.223, 7.359, 7.68], [0.26, 7.228, 6.499], [1.817, 6.752, 6.534], [8.934, 8.699, 5.52], [9.426, 0.53, 11.582], [0.868, 1.304, 23.192], [5.395, 4.879, 19.615], [3.462, 3.054, 22.107], [9.065, 9.69, 17.545], [8.711, 6.554, 22.083], [3.582, 3.25, 19.921], [2.346, 4.802, 21.811], [7.515, 7.55, 11.513], [7.591, 4.805, 21.799], [3.869, 1.295, 19.175], [4.833, 3.058, 23.58], [7.275, 10.048, 23.617], [6.127, 1.302, 23.203], [8.406, 10.155, 19.547], [3.463, 6.556, 22.104], [6.58, 4.946, 13.618], [8.709, 10.054, 22.082], [2.02, 3.051, 23.628], [7.375, 8.989, 16.722], [3.503, 6.413, 20.009], [6.812, 6.201, 19.641], [6.128, 4.804, 23.2], [10.078, 3.053, 23.558], [0.872, 4.801, 23.194], [3.477, 9.868, 19.971], [6.541, 6.319, 16.818], [1.868, 1.123, 19.042], [4.872, 1.31, 21.621], [4.873, 8.304, 21.62], [7.276, 6.554, 23.614], [2.018, 6.554, 23.62], [5.671, 0.399, 18.896], [7.592, 8.303, 21.796], [10.12, 1.307, 21.602], [7.677, 1.268, 17.292], [8.771, 2.749, 19.972], [10.12, 8.308, 21.604], [0.259, 5.467, 15.759], [3.573, 1.144, 17.192], [6.129, 8.301, 23.198], [4.56, 6.396, 16.556], [7.276, 3.055, 23.616], [0.872, 8.305, 23.191], [1.669, 9.175, 17.528], [3.461, 10.057, 22.103], [4.832, 10.057, 23.575], [9.758, 0.042, 15.757], [2.017, 10.054, 23.624], [1.609, 0.666, 16.841], [1.909, 10.473, 15.049], [7.313, 1.522, 19.204], [9.757, 7.852, 17.524], [10.079, 6.555, 23.558], [4.832, 6.555, 23.58], [0.807, 3.744, 19.65], [2.784, 8.197, 18.996], [0.566, 7.724, 12.211], [0.988, 7.341, 16.339], [4.219, 5.009, 17.936], [2.31, 4.753, 18.944], [8.709, 3.054, 22.084], [0.162, 1.952, 19.637], [2.344, 1.306, 21.808], [10.12, 4.802, 21.606], [7.713, 3.425, 14.484], [2.347, 8.307, 21.81], [4.87, 4.808, 21.621], [2.859, 6.952, 15.448], [10.076, 10.06, 23.557], [7.591, 1.303, 21.805], [9.388, 3.666, 17.006], [8.875, 1.94, 15.844], [4.909, 5.372, 14.688], [10.202, 1.064, 17.873], [6.21, 8.564, 19.506], [5.261, 8.055, 14.973], [7.664, 6.434, 14.277], [10.351, 0.366, 12.846], [4.105, 6.938, 13.854], [0.349, 9.886, 14.302], [5.497, 10.475, 16.132], [1.742, 3.899, 17.218], [9.904, 6.024, 13.35], [4.332, 8.014, 17.851], [7.15, 1.971, 13.398], [1.64, 6.574, 18.254], [6.992, 7.598, 15.546], [6.205, 3.181, 19.142], [8.565, 5.675, 18.027], [0.404, 2.524, 15.475]]}, "structure_after_r2SCAN": {"cell_angstrom": [10.5, 10.5, 29.0], "elements": "O O O O O Si Si O O O O O O O Si O O Si O O O Si Si Si Si O O Si O O O Si O Si O O O O O O O Si O O O Si O Si O O Si Si O O Si O Si O O Si Si O O O Si O Si O O Si O Si Hf Hf Hf Hf Hf O O O O Hf O O Hf O Hf Hf Hf O O O O Hf O Hf O O O O O O O O O O O O O O O Hf Hf O Hf O Hf O O O Hf O Hf O O O O Hf O Hf O Hf Hf Hf O O O O O O O O O Hf O O Sr O O O Ga Ga Sr O Sr O Ga O Ga O Sr O", "tags": "111011110011111000011110100010110000011011011000010000010010110001100001212121212122212122111222111222212211211212212212111122111111212212212211111111111111111111", "positions_angstrom": [[3.083, 8.271, 12.718], [2.405, 7.36, 10.325], [2.231, 4.52, 10.109], [6.349, 4.383, 5.854], [7.102, 8.984, 9.325], [1.96, 7.285, 11.883], [1.992, 4.291, 11.726], [5.306, 6.129, 12.22], [3.03, 7.819, 6.206], [0.044, 4.913, 8.585], [10.144, 0.3, 10.127], [-0.156, 7.716, 14.63], [8.122, 9.921, 11.555], [7.658, 4.377, 11.88], [3.83, 9.467, 11.792], [4.617, 9.996, 6.375], [5.6, 1.878, 5.86], [1.66, 4.864, 8.641], [2.139, 3.711, 7.609], [2.551, 5.805, 12.41], [6.073, 6.698, 9.549], [7.941, 3.159, 10.898], [2.462, 8.73, 9.477], [7.954, 4.515, 6.118], [5.912, 7.159, 11.138], [3.749, 8.804, 8.555], [10.024, 2.492, 7.54], [2.183, 3.877, 5.988], [6.708, 2.845, 9.916], [4.959, 3.397, 7.934], [2.743, 9.838, 10.637], [0.111, 3.441, 16.064], [3.728, 3.622, 5.558], [8.817, 10.15, 6.254], [9.662, 0.844, 5.523], [1.021, 2.878, 5.392], [1.15, 9.013, 8.553], [5.541, 2.597, 12.579], [5.137, 8.629, 11.295], [2.187, 6.271, 8.046], [0.507, 4.153, 12.154], [4.176, 2.036, 11.86], [5.723, 0.973, 8.333], [9.509, 8.333, 9.891], [7.172, 0.428, 14.476], [6.803, 7.678, 8.405], [1.872, 5.429, 5.579], [10.202, 9.527, 9.037], [5.679, 7.827, 7.236], [4.138, 0.452, 12.412], [5.149, 3.364, 6.306], [10.038, 2.383, 5.912], [9.385, 9.998, 7.756], [8.171, 4.303, 7.734], [5.798, 0.552, 6.751], [4.298, 2.04, 10.241], [9.48, 3.697, 8.482], [8.848, 3.365, 5.372], [8.361, 1.819, 11.831], [4.233, 8.568, 7.041], [8.086, 8.658, 10.591], [9.232, 3.224, 9.968], [7.244, 10.468, 6.371], [8.555, 5.945, 5.602], [9.135, 7.288, 6.321], [3.001, 3.081, 12.221], [5.405, 2.352, 9.107], [8.223, 7.359, 7.68], [0.26, 7.228, 6.499], [1.817, 6.752, 6.534], [8.934, 8.699, 5.52], [9.385, 0.439, 11.579], [0.359, 0.711, 22.974], [4.962, 4.206, 19.447], [2.953, 2.461, 21.89], [8.798, 9.131, 17.383], [8.202, 5.961, 21.866], [3.069, 2.736, 19.733], [1.837, 4.21, 21.594], [7.504, 7.444, 11.489], [7.082, 4.212, 21.582], [3.559, 0.772, 19.024], [4.324, 2.465, 23.363], [6.766, 9.455, 23.4], [5.618, 0.709, 22.986], [8.033, 9.562, 19.371], [2.954, 5.963, 21.887], [6.421, 4.608, 13.556], [8.2, 9.461, 21.865], [1.51, 2.459, 23.411], [7.058, 8.584, 16.625], [3.047, 5.82, 19.801], [6.42, 5.485, 19.446], [5.619, 4.211, 22.983], [9.568, 2.461, 23.341], [0.363, 4.208, 22.976], [2.978, 9.36, 19.774], [6.226, 5.92, 16.749], [1.508, 0.731, 18.836], [4.363, 0.717, 21.404], [4.364, 7.711, 21.403], [6.767, 5.961, 23.397], [1.509, 5.961, 23.403], [5.283, -0.301, 18.714], [7.083, 7.71, 21.579], [9.611, 0.714, 21.385], [7.295, 0.812, 17.136], [8.297, 2.182, 19.747], [9.611, 7.715, 21.386], [0.001, 4.975, 15.468], [3.269, 0.634, 17.047], [5.62, 7.708, 22.981], [4.254, 5.894, 16.434], [6.767, 2.462, 23.399], [0.362, 7.712, 22.974], [1.241, 8.683, 17.392], [2.952, 9.464, 21.886], [4.323, 9.464, 23.358], [9.476, -0.477, 15.613], [1.508, 9.462, 23.407], [1.301, 0.215, 16.697], [1.71, 9.984, 14.941], [6.896, 0.858, 19.046], [9.387, 7.271, 17.287], [9.57, 5.962, 23.341], [4.323, 5.963, 23.363], [0.274, 3.318, 19.304], [2.359, 7.665, 18.839], [0.486, 7.663, 12.147], [0.693, 6.821, 16.127], [3.893, 4.448, 17.734], [1.901, 4.219, 18.712], [8.2, 2.462, 21.866], [-0.239, 1.48, 19.438], [1.835, 0.713, 21.591], [9.611, 4.209, 21.388], [7.482, 3.08, 14.428], [1.838, 7.715, 21.593], [4.361, 4.216, 21.404], [2.605, 6.521, 15.296], [9.567, 9.467, 23.34], [7.082, 0.71, 21.588], [9.136, 3.201, 16.79], [8.605, 1.43, 15.75], [4.692, 4.994, 14.528], [9.818, 0.597, 17.696], [5.87, 7.877, 19.226], [5.024, 7.679, 14.872], [7.492, 6.078, 14.253], [10.275, 0.183, 12.847], [3.923, 6.601, 13.751], [0.148, 9.458, 14.157], [5.202, 10.067, 15.955], [1.467, 3.403, 16.946], [9.64, 5.866, 13.051], [3.922, 7.465, 17.723], [6.994, 1.688, 13.279], [1.239, 6.053, 18.036], [6.726, 7.182, 15.485], [5.532, 2.35, 19.101], [8.309, 5.103, 17.92], [0.118, 1.985, 15.292]]}, "run_times": ["melt and quench of 2 cells with the learned potential PET-MAD, 64 runs (162 atoms): 2,303 to 5,479 s each on 4 vCPUs (AMD EPYC, Intel Xeon).", "r²SCAN relaxation, 128 runs (162 atoms): 106 to 926 s each on 16 vCPUs (AMD EPYC, Intel Xeon).", "HSE06 single point, 4 runs (162 atoms): 407 to 569 s each on 16 vCPUs (AMD EPYC)."]}